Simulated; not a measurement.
{"formula": "Hf3Zr3ZnSb2", "space_group": "P-62m", "property": "Bader charges", "method": {"name": "r²SCAN, with Bader's analysis of the density", "program": "our DFT code", "known_error": "In our tests on over 100 crystals, our DFT code's and VASP's mean charges of an element differed by 0.01 e in the median, and by about 0.3 e at most, in perchlorates, where our DFT code's match a calculation with all the electrons."}, "notes": ["A Bader charge is not an oxidation state: in a salt it's usually smaller, and in an alloy it also counts how the atoms share the space.", "Our own script averages the atoms' charges, and gives any maximum of the density on a bond between two like atoms of a non-metal or metalloid to those atoms.", "Electrons between the atoms, as in an electride, count as an atom's unless the density has a maximum there.", "The values leave out spin–orbit coupling."], "values": {"mean_charges_e": {"Hf": 0.84, "Zr": 1.03, "Zn": -1.9, "Sb": -1.86}, "mean_basin_volumes_Å3": {"Hf": 18.7, "Zr": 18.1, "Zn": 21.4, "Sb": 30.7}}, "structure": {"cell": {"a": 7.617, "c": 3.842}, "sites": [["Hf", "3f", 0.2408, 0, 0], ["Zr", "3g", 0.5963, 0, 0.5], ["Zn", "1b", 0, 0, 0.5], ["Sb", "2c", "1/3", "2/3", 0]], "relaxed_in": "r²SCAN", "starting_structure": "a calculated one from the Open Quantum Materials Database"}, "ground_state": {"method": "r²SCAN", "program": "our DFT code", "energy_above_hull_meV_per_atom": 0, "magnetic_order": "none"}, "run_times": {"this_property": ["Our DFT code, r²SCAN single point with Bader charges (9 atoms, 637 k-points): 68 s on 4 vCPUs (AMD EPYC)."]}}